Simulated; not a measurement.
{"formula": "MgPd2CuH", "space_group": "P4/mmm", "property": "relaxed structure and formation energy", "method": {"name": "r²SCAN", "program": "dft", "known_error": "On compounds other than oxides and halides in our tests, it missed measured formation enthalpies by 0.06 eV per atom and volumes by 1.6% on average. Its competing phases and elements may have used any of our builds. Put on one zero, their energies agreed within 0.13 meV per atom in nine of ten, but about one magnetic run in fifty ended in another state."}, "notes": ["A learned potential took the relaxation's first steps, and DFT finished it. No distortion of lower symmetry was looked for, except any that an order of spins or orbitals brings, so the crystal may be unstable against one.", "The hull is built from a list of measured and predicted phases of these elements, in the same method. Most of those were relaxed by a learned potential and then loosely by DFT, which in a few left the potential's cell as it was.", "In our tests the cohesive energies of 22 transition metals missed by 0.4 eV per atom on average, and a compound carries its elements' errors in proportion.", "The states at the Fermi level are averaged over about 0.1 eV.", "The formation energy leaves out zero-point energy, which matters with so much hydrogen.", "The formation energy is relative to hcp Mg, fcc Pd (ferromagnetic in r²SCAN, unlike the real metal; the moments lower that metal by about 10 meV per Pd atom), fcc Cu and H₂ molecules.", "Our list of phases has no other structure of this formula, so none was compared."], "values": {"formation_energy_eV_per_atom": -0.384, "energy_above_hull_meV_per_atom": 0, "cohesive_energy_eV_per_atom": 3.61, "band_gap_eV": 0.0, "states_at_fermi_level_per_eV_per_atom": 0.14, "unenhanced_sommerfeld_coefficient_mJ_per_K2_per_mol_of_atoms": 0.33, "density_g_per_cm3": 8.41, "volume_Å3_per_atom": 11.92, "magnetic_order": "none", "dimensions_of_bonding": 3, "is_polar": false, "nearest_neighbours_Å": {"Cu–H": 1.83, "Pd–H": 2.02, "Mg–Pd": 2.72}, "neighbours": {"Mg": "8 Pd at 2.72 Å and 4 Cu at 2.85 Å [cuboctahedron]", "Pd": "2 H at 2.02 Å (180° apart), 4 Mg at 2.72 Å, 4 Cu at 2.72 Å and 4 Pd at 2.85 Å", "Cu": "2 H at 1.83 Å (180° apart), 8 Pd at 2.72 Å and 4 Mg at 2.85 Å", "H": "2 Cu at 1.83 Å (180° apart) and 4 Pd at 2.02 Å [HCu₂Pd₄ octahedron]"}, "shortest_distances_of_other_pairs_Å": {"Mg–Mg": 3.66, "Cu–Cu": 3.66}, "lowest_mixture_of_other_formulas": [{"formula": "MgPd2H2", "space_group": "C2/c", "share_of_atoms": 0.5, "formation_energy_eV_per_atom": -0.385, "structure_is_from": "Alexandria"}, {"formula": "MgPd2Cu", "space_group": "Fm-3m", "share_of_atoms": 0.4, "formation_energy_eV_per_atom": -0.477, "structure_is_by_analogy": true}, {"formula": "Cu", "share_of_atoms": 0.1}], "energy_above_that_mixture_meV_per_atom": 0}, "structure": {"cell": {"a": 4.034, "c": 3.662}, "sites": [["Mg", "1a", 0, 0, 0], ["Pd", "2e", 0, 0.5, 0.5], ["Cu", "1c", 0.5, 0.5, 0], ["H", "1d", 0.5, 0.5, 0.5]], "relaxed_in": "r²SCAN", "before_relaxation": {"source": "a calculated one from the Open Quantum Materials Database", "space_group": "P4/mmm", "cell": {"a": 4.054, "c": 3.714}, "sites": [["Mg", "1a", 0, 0, 0], ["Pd", "2e", 0, 0.5, 0.5], ["Cu", "1c", 0.5, 0.5, 0], ["H", "1d", 0.5, 0.5, 0.5]]}}, "notes_on_the_results": {"notes": ["No lower state came from starting with parallel spins.", "Its electrons could fill whole bands, but these overlap the next by at least 1.95 eV."]}, "run_times": {"relaxation_and_ground_state": ["The learned potential PET-MAD, first guess at the structure, which DFT may not use (5 atoms): 11 s on 4 vCPUs (AMD EPYC).", "r²SCAN single point, 5 runs (5 atoms): from 4 s (150 k-points, spin-polarised) to 22 s (1,458 k-points) on 4 vCPUs (Intel Xeon), summing to 58 s.", "r²SCAN relaxation (5 atoms, 600 k-points, 6 steps): 23 s on 4 vCPUs (Intel Xeon).", "r²SCAN single point with band energies (5 atoms, 686 k-points, bands at 328 k-points): 9 s on 4 vCPUs (Intel Xeon).", "Together these used 6.7 vCPU-minutes."]}}